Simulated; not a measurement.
{"formula": "Ti2P", "space_group": "P-62m", "property": "phonon-limited electrical resistivity", "method": {"name": "Harmonic phonons and their coupling to the electrons by linear response in r²SCAN, without spin–orbit coupling, and then the Boltzmann equation, whose result our own script scales to the converged plasma energy", "program": "dft", "known_error": "In our tests it gave 0.35 to 1.6 times the measured resistivities of 37 compounds, and typically 0.85 times."}, "notes": ["The mesh of phonons stands for a supercell 13 Å wide. The electrons' smearing of 0.4 eV, with which the phonons were calculated, can hide a weak charge-density wave. For the sums over the Fermi surface, the phonons and their coupling were interpolated onto a much denser mesh.", "The resistivity that is given without an axis is the inverse of the conductivity's mean over directions, the mean free path is a mean too, and the plasma energy a root mean square.", "Spin fluctuations are left out, and if they are strong here they would add to the resistivity.", "In our tests on 20 superconductors, λ in r²SCAN was typically 1.5 times the value inferred from experiment.", "The remaining notes are on the crystal's structure and ground state.", "A real form can lie above another if it is made at high pressure or temperature. DFT can also misrank two forms, as r²SCAN puts rutile above anatase, and hcp Co above bcc."], "caution": "Some of these results are doubtful; see the notes after them.", "structure": {"cell": {"a": 6.6, "c": 3.505}, "sites": [["Ti", "3f", 0.4079, 0, 0], ["Ti", "3g", 0.7462, 0, 0.5], ["P", "1a", 0, 0, 0], ["P", "2d", "1/3", "2/3", 0.5]], "relaxed_in": "r²SCAN", "starting_structure": "a calculated one from the Materials Project"}, "values": {"resistivity_300K_microohm_cm": 150, "resistivity_by_axis_300K_microohm_cm": {"a": 130, "c": 200}, "resistivity_rise_300K_percent_per_K": 0.39, "resistivity_77K_microohm_cm": 15, "resistivity_of_8nm_wire_along_best_of_three_axes_300K_microohm_cm": 160, "current_weighted_mean_free_path_300K_nm": 2.0, "drude_lifetime_300K_fs": 6.5, "electronic_thermal_conductivity_by_wiedemann_franz_300K_W_per_m_K": 5.0, "plasma_energy_eV": 2.3, "plasma_energy_by_axis_eV": {"a": 2.4, "c": 1.9}, "root_mean_square_fermi_speed_1e6_m_per_s": 0.2, "states_of_both_spins_at_fermi_level_per_eV_per_atom": 0.7, "electron_phonon_coupling_lambda": 0.67, "transport_electron_phonon_coupling": 0.64, "phonon_energy_below_which_half_of_the_transport_coupling_lies_meV": 24, "phonon_energy_below_which_half_of_the_resistivity_at_77K_lies_meV": 22}, "ground_state": {"method": "r²SCAN", "program": "dft", "energy_above_hull_meV_per_atom": 13, "magnetic_order": "none"}, "notes_on_the_results": {"notes": ["The density of states is averaged over much less than 0.1 eV, and a mean over that range differs from it.", "In μΩ cm, the resistivity is 1207 times the transport coupling, λ_tr, over the square of the plasma energy in eV, times 0.91 for how fully 300 K excites the phonons, and times 1.08 for the rest: the current favours the states that scatter least, and the bands change within kT of the Fermi level. The rise with temperature and the value at 77 K are by Ziman's formula, which at 77 K lay 10 to 80% above the full Boltzmann equation in our tests.", "The mean free path is so short that a real crystal's resistivity would begin to saturate, below the value given. The wire is a square one along a, the best of three directions at right angles, whose walls scatter every electron diffusely. Wires in other directions may differ: in our two tests on cubic metals, they gave up to 7% more in NiAl, and about twice as much in ReO₃.", "The mean free path isn't scaled to the converged plasma energy, and its convergence with the mesh for the Fermi surface wasn't checked. With an eighth of the points on the mesh for the Fermi surface, the resistivity comes out within 1%, and the wire's differs by under 1%. The density of states on the mesh for the Fermi surface is 6% below the converged one, so λ is probably about as much too low. The figure that is given for the states at the Fermi level is the converged one, and not the mesh's. There were 2 runs, in which the phonons' mesh, the k-points and the Fermi surface's mesh stood for supercells of the following widths. At 13, 40 and 92 Å, the Fermi surface wasn't well resolved, and λ was 0.67. The run at 13, 40 and 132 Å gave this result. The phonons' own mesh wasn't refined.", "The remaining notes are on the crystal's structure and ground state.", "The crystal lies 13 meV per atom above another structure of this formula, one from OQMD in space group Pnma."]}, "run_times": {"this_property": ["r²SCAN single point, 2 runs (9 atoms): 6 s (112 k-points) and 17 s (896 k-points) on 4 vCPUs (AMD EPYC).", "r²SCAN relaxation (9 atoms, 396 k-points, 2 steps): 13 s on 4 vCPUs (AMD EPYC).", "r²SCAN DFPT electron–phonon coupling with its ground state, Boltzmann resistivity and Eliashberg equations, 2 runs (9 atoms, 432 k-points, 16-point q-mesh): 16 min (16,000-point fine k- and q-mesh) and 16 min (5,488-point fine k- and q-mesh) on 60 vCPUs (Intel Xeon).", "Together these used 33 vCPU-hours."]}}